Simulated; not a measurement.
{"formula": "Pd4SbAs", "space_group": "Cmc2_1", "property": "orbital make-up of the electronic states", "method": {"name": "r²SCAN, with Löwdin's projections of the states", "program": "our DFT code", "known_error": "In our tests on 61 crystals, our DFT code and VASP agreed within 0.05 eV on a centre and 1 point on a share nine times in ten, but another choice of orbitals often changes a share by 10 to 60% of itself, and typically moves a centre by 0.1 eV, or by 0.3 for an early metal's d and 0.7 for a metal's p."}, "notes": ["Our DFT code projects the states on free atoms' orbitals, made orthogonal by Löwdin's method, and our own script averages over energy, so counts and shares are approximate.", "A shell's centre is the mean energy of the middle 80% of its filled states, over all its element's atoms, and its marks are the means around their 10% and 90% points. Its count includes its share of the bonds, so a formally empty shell has one too.", "Energies are from the Fermi level, and states are counted down to −12 eV, or −17 for Sb 5s, Sb 5p, As 4s and As 4p. A shell may have gaps between its marks, so its centre is a mean and needn't be a level. Weight in a distant band can pull a mark far out, and the centre too.", "Densities of states are of both spins, and are converged to about 5%, except beside narrow peaks and in dips. Those at the Fermi level are averaged over about 0.1 eV, so beside a steep edge they take in its tail.", "The rest of the states lies in shells that aren't named, such as most elements' outer s, or in no orbital, as between the atoms. Most metals' empty p shells aren't projected on, so their neighbours' counts and shares take in part of that weight.", "These states are calculated without spin–orbit coupling, which would split Sb 5p."], "values": {"filled_shells": {"Pd 4d": {"electrons_per_atom": 9.3, "centre_eV": -3.18, "lower_mark_eV": -5.3, "upper_mark_eV": -1.5}, "Sb 5s": {"electrons_per_atom": 1.6, "centre_eV": -10.08, "lower_mark_eV": -11.4, "upper_mark_eV": -2.9}, "Sb 5p": {"electrons_per_atom": 3.3, "centre_eV": -4.18, "lower_mark_eV": -6.3, "upper_mark_eV": -0.7}, "As 4s": {"electrons_per_atom": 1.6, "centre_eV": -11.91, "lower_mark_eV": -12.9, "upper_mark_eV": -4.2}, "As 4p": {"electrons_per_atom": 3.4, "centre_eV": -4.67, "lower_mark_eV": -6.5, "upper_mark_eV": -0.8}}, "states_at_the_fermi_level_per_eV_per_atom": 0.27, "mean_states_per_eV_per_atom_in_ranges_from_the_fermi_level": {"−1.5 to 0 eV": 0.56, "−0.3 to 0 eV": 0.32, "0 to 0.3 eV": 0.26, "0 to 1.5 eV": 0.37}, "shares_at_the_fermi_level_percent": {"Pd 4d": 44, "As 4p": 22, "Sb 5p": 18, "Sb 5s": 4, "As 4s": 3, "the rest": 10}, "states_at_the_fermi_level_per_eV_per_atom_of_its_element": {"Pd 4d": 0.18, "Sb 5s": 0.057, "Sb 5p": 0.29, "As 4s": 0.048, "As 4p": 0.36}}, "structure": {"cell": {"a": 3.546, "b": 16.667, "c": 6.753}, "sites": [["Pd", "4a", 0, 0.0332, 0], ["Pd", "4a", 0, 0.1701, 0.4076], ["Pd", "4a", 0, 0.3346, 0.5706], ["Pd", "4a", 0, 0.4174, 0.1782], ["Sb", "4a", 0, 0.2022, 0.7965], ["As", "4a", 0, 0.4443, 0.8167]], "relaxed_in": "r²SCAN", "starting_structure": "a calculated one from the Open Quantum Materials Database"}, "ground_state": {"method": "r²SCAN", "program": "our DFT code", "energy_above_hull_meV_per_atom": 0, "magnetic_order": "none"}, "notes_on_the_results": {"notes": ["Within 1.5 eV of the Fermi level the density of states, per eV and atom and averaged over about 0.1 eV, is highest (1.09) at the lower end of that range. Within 1.5 eV of the Fermi level it is lowest (0.23) at +0.30 eV."]}, "run_times": {"this_property": ["Our DFT code, r²SCAN single point with density of states (12 atoms, 600 k-points, 3,610-point k-mesh for the density of states): 2.7 min on 16 vCPUs (AMD EPYC)."]}}